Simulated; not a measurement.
{"formula": "Ca4LaO(BO3)3", "space_group": "Cm", "property": "relaxed structure and ground state", "method": {"name": "SCAN", "program": "VASP 6.6.1", "in_general": "The crystal is relaxed with density functional theory in VASP, a plane-wave PAW code, using SCAN, a meta-GGA functional, with spin. DFT starts from a learned potential's guess (PET-MAD or PET-OMat) where that lies near the starting structure, and from the starting structure too where the guess goes far. A few collinear magnetic orders are tried wherever a moment survives, and the relaxation keeps the starting symmetry unless such an order lowers it. All this is at 0 K, for perfectly ordered crystals, without zero-point energy, spin–orbit coupling, a Hubbard U or long-range dispersion forces. VASP gives the energies, forces and stresses, and our own optimiser moves the atoms and the cell, with the stress corrected for the finite cutoff."}, "structure": {"cell": {"a": 8.125, "b": 15.995, "c": 3.618, "beta": 101.36}, "sites": [["Ca", "4b", 0, 0.1145, 0], ["Ca", "4b", 0.1288, 0.3187, 0.3394], ["La", "2a", 0.3523, 0, 0.6637], ["B", "2a", 0.7413, 0, 0.3761], ["B", "4b", 0.313, 0.1957, 0.7588], ["O", "2a", 0.1739, 0, 0.0816], ["O", "2a", 0.5684, 0, 0.2778], ["O", "4b", 0.1604, 0.1684, 0.5592], ["O", "4b", 0.3219, 0.2706, 0.9462], ["O", "4b", 0.3263, 0.4251, 0.425], ["O", "4b", 0.4558, 0.1483, 0.7651]], "relaxed_in": "SCAN", "starting_structure": "a measured one from the Crystallography Open Database", "before_relaxation": {"space_group": "Cm", "cell": {"a": 8.183, "b": 16.11, "c": 3.623, "beta": 101.36}, "sites": [["Ca", "4b", 0, 0.1138, 0], ["Ca", "4b", 0.124, 0.32, 0.3307], ["La", "2a", 0.3505, 0, 0.6651], ["B", "2a", 0.7419, 0, 0.3761], ["B", "4b", 0.3127, 0.1954, 0.7531], ["O", "2a", 0.1752, 0, 0.0811], ["O", "2a", 0.5707, 0, 0.2791], ["O", "4b", 0.1591, 0.1699, 0.5582], ["O", "4b", 0.3238, 0.2703, 0.9421], ["O", "4b", 0.3274, 0.4256, 0.4252], ["O", "4b", 0.454, 0.1478, 0.7587]]}}, "values": {"volume_Å3_per_atom": 12.8, "density_g_per_cm3": 3.54, "formation_energy_eV_per_atom": -3.247, "band_gap_eV": 4.91, "least_direct_gap_eV": 4.91, "magnetic_order": "none"}, "measured": ["Measured at an unlisted temperature: a = 8.183 Å, b = 16.110 Å, c = 3.623 Å and β = 101.36° (Zhurnal Neorganicheskoi Khimii 48, 5, 2003; COD 1510887). The relaxed volume is 1.6% smaller. In the measured cell, the relaxed fractional coordinates put every atom within 0.05 Å of its measured place."], "notes_on_the_results": {"notes": ["Relaxed Ca₄LaO(BO₃)₃: space group Cm, 18 atoms in the primitive cell, 12.80 Å³ per atom, 3.54 g/cm³", "Neighbours: Ca1 has 6 O at 2.30 to 2.41 Å [CaO₆ octahedron, angles 80 to 100°]. Ca2 has 8 O (6 at 2.32 to 2.55 and 2 at 2.94 to 2.98 Å). La has 6 O at 2.29 to 2.55 Å [LaO₆ octahedron, uneven bonds, angles 74 to 105°; 2 more O at 3.10 Å]. B1 and B2 have 3 O at 1.37 to 1.38 Å. O1 has 2 La at 2.29 and 2.31 Å and 2 Ca at 2.30 Å. O2 has 1 B at 1.38 Å, 2 La at 2.45 and 2.55 Å and 2 Ca at 2.94 Å. O3 and O5 have 1 B at 1.38 Å and 3 Ca at 2.32 to 2.53 Å. O4 has 1 B at 1.37 Å and 4 Ca (3 at 2.32 to 2.55 and 1 at 2.98 Å). O6 has 1 B at 1.38 Å, 2 Ca at 2.33 and 2.34 Å and 1 La at 2.52 Å. The shortest Ca–B distance is 2.74 Å, Ca–Ca 3.57 Å, La–La 3.62 Å and Ca–La 3.79 Å.", "Formation energy: −3.247 eV per atom, from fcc Ca (space group Fm-3m), double hcp La (space group P6_3/mmc), α-rhombohedral B (space group R-3m) and O₂ molecules.", "Magnetism: no moments survive from a start with parallel spins.", "Band gap (SCAN): 4.91 eV, direct, at Γ."]}, "run_times": {"this_calculation": ["VASP, SCAN single point (18 atoms, 20 k-points, spin-polarised, light settings): 9.1 min on 4 vCPUs (AMD EPYC).", "VASP, SCAN single point (18 atoms, 84 k-points): 2.8 min on 16 vCPUs (AMD EPYC).", "The learned potential PET-OMat, finite-difference Hessian to precondition DFT's relaxation (18 atoms): 15 s on 4 vCPUs (AMD EPYC).", "VASP, SCAN relaxation (18 atoms, 20 k-points, 4 steps): 4.3 min on 16 vCPUs (AMD EPYC).", "VASP, SCAN single point with band energies (18 atoms, 48 k-points, bands at 99 k-points): 7.4 min on 16 vCPUs (Intel Xeon).", "Together these used 4.5 vCPU-hours."]}}